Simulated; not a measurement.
{"fragment": "PF3", "formula": "PF3", "covered_by": "P*, 6 in the cell, or 5.9 a nm²", "face": "Ru(0001)", "about": "Part of a network of reactions for the thermal atomic layer deposition of Ru on itself. The slab was cut from the crystal at rev-vdW-DF2's lattice (a = 2.711, c = 4.276 Å), and is 6.4 Å thick, with its lowest 50% of atoms held. In rev-vdW-DF2's tests of this slab with Cl, CO and an adatom, a finer k-mesh than the energies' moved an energy of adsorption by up to 0.01 eV (0.5%), a wider cell (where the site was the same) by 0.01 eV (0.6%), and more held layers by 0.07 eV (3.3%), where the percentages are of those energies' mean size.", "method": "Plane-wave PAW DFT in our DFT code. rev-vdW-DF2 made the structures and vibrations, from starts that learned potentials proposed, and r²SCAN+rVV10, optB88-vdW and RPBE are single points on those structures. optB88-vdW is close kin to rev-vdW-DF2, so their agreement shows little. RPBE has no dispersion, so it binds large fragments too weakly, to the slab and to each other. A star marks what is adsorbed. Energies are electronic, with no zero-point energy unless they say so. PET-MAD ran with D3 dispersion. The slab is Ru64, with its lowest 32 atoms held, in a cell of 1.02 nm² by 22.5 Å, with a dipole correction. Its k-mesh is 2×2 shifted for structures and 3×3 shifted for energies, which are extrapolated from a Gaussian smearing of 0.2 eV. Each energy had a search for lower electronic states. rev-vdW-DF2's also tested for a magnet, and the other methods have spin only where it found one. In a bond or a structure the slab's atoms are marked (s) and the layer's (l), and z is from the slab's highest atom under the layer alone. Atoms count as bonded within 1.22 times the sum of their covalent radii plus 0.1 Å, and hollows of different stacking aren't told apart. Wavenumbers are with the slab held still, so by the reduced mass the stretch of a bond to one of its atoms is too low, by up to about half where that atom is much the lighter. The layer is held still too, so the stretch of a heavy atom's bond to one of its light atoms can be several times too low. The layer serves as the surface. Its atoms stay near their places in the lowest arrangement found in which all touch the slab, and none of the slab's moves by over about 1.8 Å. Each energy is taken against that layer alone. Whatever the equation names is added to the whole layer. Whether such a layer would form, or last at a process's temperature, isn't tested here.", "the_layer_alone_in_rev-vdW-DF2": {"copies_by_their_bonds": {"P to 3 Ru": 6}}, "known_errors": ["Against 9 binding energies of H, O and small molecules on Ru, Rh and Ir, derived from measurements, the mean absolute error was 0.33 eV (29% of the mean size) in rev-vdW-DF2, 0.49 (43%) in r²SCAN+rVV10, 0.33 (29%) in optB88-vdW and 0.29 (25%) in RPBE. In rev-vdW-DF2, all of them were too strong. RPBE's error is mostly that of NH₃ and two alkanes, which it binds too weakly or not at all. In rev-vdW-DF2, 7 differences between them of over 0.2 eV (0.61 on average) were 25% off, and 100% had the right sign. So rev-vdW-DF2 missed our pass mark (0.2 eV and 25%, with differences under 50% off and 85% right in sign). Trends between faces are barely tested. No measured case had a halogen, a precursor or a large ligand, or was on Mo or a compound.", "That check is of clean faces. Among spectators only two values were checked, water's binding among O on Ru and CO's barrier to burning among O on Rh (with 0.44 of a layer, against the measured 0.5), and the mean absolute error was 0.18 eV (20% of the mean size) in rev-vdW-DF2, 0.33 (37%) in r²SCAN+rVV10, 0.18 (21%) in optB88-vdW and 0.27 (30%) in RPBE. These are too few for a pass.", "A lower arrangement may exist. A fragment that is no step's reactant has seldom had such a start.", "Of 161 random states and tops on covered faces, a search twice as long from another seed found one lower by over 0.1 eV for 29 (18%), by 1.12 eV at most, and only a higher one for 25. It found one for 1 of the 2 that had none.", "In 14 random cases with no spin in the narrower cells, VASP's r²SCAN+rVV10 gave the saddles' heights over their two ends within 0.008 eV of this program's on average (1.0% of their mean size), and 0.04 eV at worst."], "search": "The learned potential PET-MAD relaxed 112 starts, and then 64 changes to the lowest. Another learned potential relaxed the lowest again, with more starts. DFT relaxed 4 of the proposed structures.", "reaction": "PF3(g) → PF3*", "its_energy_eV": {"covered": {"rev-vdW-DF2": -1.44, "r²SCAN+rVV10": -1.82, "optB88-vdW": -1.41, "RPBE": -0.51, "range": "1.31 eV, 101% of their mean size (0.41 eV without RPBE)", "signs": "agree"}, "clean": {"rev-vdW-DF2": -1.81, "r²SCAN+rVV10": -2.24, "optB88-vdW": -1.8, "RPBE": -1.21}}, "rise_from_the_clean_face_eV": {"rev-vdW-DF2": 0.37, "r²SCAN+rVV10": 0.42, "optB88-vdW": 0.39, "RPBE": 0.7, "range": "0.33 eV, 70% of their mean size (0.05 eV without RPBE)", "signs": "agree"}, "in_rev-vdW-DF2": {"bonded": "P to 1 Ru", "bonded_on_the_clean_face": "P to 1 Ru", "bonds_to_the_slab_Å": {"P2–Ru(s)": [2.26]}, "own_bonds_Å": {"F1–P2": 1.58, "P2–F3": 1.58, "P2–F4": 1.58}, "bader_charge_e": -0.07, "bader_charges_e": {"F1": -0.81, "P2": 2.35, "F3": -0.81, "F4": -0.81}, "work_function_eV": {"the_layer_alone": 5.46, "with_it": 5.53}, "wavenumbers_cm-1": "24 78 87 184 191 191 358 362 490 797 802 807", "structure_Å": "F1 0.00 0.00 3.02; P2 -1.22 -0.62 2.24; F3 -2.35 0.12 3.06; F4 -1.28 -1.97 3.06; Ru(s) -1.31 -0.66 -0.02"}, "doubts": ["Some of these results are doubtful; see the notes after them."], "notes_on_the_results": {"doubts": ["PF3* moves an atom of the slab or the layer by 1.1 Å, so it doesn't simply lie on the face as that was cut.", "In rev-vdW-DF2 1 of 4 starts of PF3* didn't stay as they were. The lowest of those moved an atom of the surface by 1.6 Å, 0.02 eV above the given state."]}, "run_times": ["a search for a fragment's layers with the learned potential PET-MAD (82 atoms): 974 s on 16 vCPUs (AMD EPYC).", "anneals by molecular dynamics, and relaxations with a learned potential, and not DFT (70 atoms): 87 s on one shared H100.", "relaxations with a learned potential, and not DFT, 2 runs (70 to 74 atoms): 1 to 20 s each on one shared H100.", "rev-vdW-DF2 relaxation of a slab in our DFT code, 9 runs (70 to 74 atoms): 26 to 110 s each on 16 vCPUs (AMD EPYC, Intel Xeon).", "rev-vdW-DF2 single point on a slab in our DFT code, with a search for lower electronic states, 3 runs (70 to 74 atoms): 22 to 247 s each on 16 vCPUs (AMD EPYC).", "a search for a fragment's poses with the learned potential PET-MAD (74 atoms): 1,262 s on 16 vCPUs (Intel Xeon).", "r²SCAN+rVV10 single point on a slab in our DFT code, with a search for lower electronic states, 2 runs (70 to 74 atoms): 103 to 143 s each on 16 vCPUs (AMD EPYC).", "optB88-vdW single point on a slab in our DFT code, with a search for lower electronic states, 2 runs (70 to 74 atoms): 33 to 99 s each on 16 vCPUs (AMD EPYC, Intel Xeon).", "RPBE single point on a slab in our DFT code, with a search for lower electronic states, 2 runs (70 to 74 atoms): 26 to 36 s each on 16 vCPUs (AMD EPYC).", "rev-vdW-DF2 force constants of an adsorbate by finite differences in our DFT code (74 atoms): 266 s on 16 vCPUs (AMD EPYC)."]}